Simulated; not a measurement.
{"formula": "YVO4", "space_group": "I4_1/a", "property": "Seebeck coefficient against doping and temperature", "of": {"carriers": "holes"}, "method": {"name": "Boltzmann equation at a constant relaxation time, on HSE06's bands with spin–orbit coupling, as our own script fitted them to its levels and r²SCAN's", "program": "The DFT code and BoltzTraP2 26.3.1"}, "notes": ["BoltzTraP2 interpolated the bands from 152 k-points that symmetry leaves distinct, and misses further points near the edges by about 1 meV.", "Each mass is that of one parabolic band with as many holes and the same conductivity or Seebeck coefficient.", "The values without an axis are for grains of all orientations side by side.", "While one sign of carrier conducts, the coefficient depends on how the relaxation time changes with energy, and not on its length. The second set of values has scattering in proportion to the density of states, which in doped crystals missed measurements by more, nearly always falling short, and sometimes had the wrong sign.", "Doping only moves the Fermi level in the static crystal's bands, which is crude at 10²¹ per cm³. Phonon drag and polarons are left out, and whether the crystal can be so doped or so heated isn't calculated.", "The remaining notes are on the crystal's structure and ground state.", "A real form can lie above another if it is made at high pressure or temperature. DFT can also misrank two forms, as r²SCAN puts rutile above anatase, and hcp Co above bcc.", "In our tests on thirteen oxides of pentavalent V, the gap in r²SCAN was from 13% narrower than the measured one to 30% wider, and more often wider."], "caution": "Some of these results are doubtful; see the notes after them.", "values": {"net_doping_per_cm3": [1e+18, 1e+19, 1e+20, 1e+21], "seebeck_coefficient_microvolt_per_K": {"300 K": [726, 528, 332, 154], "600 K": [815, 617, 419, 226], "900 K": [856, 657, 459, 262]}, "seebeck_coefficient_with_scattering_by_density_of_states_microvolt_per_K": {"300 K": [661, 463, 269, 98], "600 K": [758, 559, 362, 174], "900 K": [810, 612, 414, 221]}, "seebeck_coefficient_by_axis_microvolt_per_K": {"a": {"300 K": [727, 529, 333, 157], "600 K": [817, 618, 421, 227], "900 K": [855, 656, 458, 261]}, "c": {"300 K": [724, 526, 328, 139], "600 K": [800, 602, 404, 211], "900 K": [864, 666, 468, 275]}}, "conductivity_over_relaxation_time_1e18_per_ohm_m_s": {"300 K": [0.0092, 0.092, 0.91, 8.7], "600 K": [0.0078, 0.078, 0.78, 7.5], "900 K": [0.0065, 0.065, 0.65, 6.3]}, "conductivity_over_relaxation_time_by_axis_1e18_per_ohm_m_s": {"a": {"300 K": [0.012, 0.12, 1.2, 12], "600 K": [0.01, 0.1, 1.0, 10], "900 K": [0.0088, 0.088, 0.88, 8.5]}, "c": {"300 K": [0.0032, 0.032, 0.32, 3.1], "600 K": [0.0025, 0.025, 0.24, 2.3], "900 K": [0.002, 0.02, 0.2, 1.9]}}, "fermi_level_below_the_valence_band_top_eV": {"300 K": [-0.15, -0.09, -0.03, 0.05], "600 K": [-0.37, -0.25, -0.13, 0.0], "900 K": [-0.6, -0.42, -0.24, -0.06]}, "conductivity_mass_in_electron_masses": {"300 K": [3.1, 3.1, 3.1, 3.2], "600 K": [3.6, 3.6, 3.6, 3.8], "900 K": [4.3, 4.3, 4.3, 4.5]}, "seebeck_mass_in_electron_masses": {"300 K": [6.1, 6.1, 6.1, 6.4], "600 K": [6.0, 6.0, 6.0, 6.0], "900 K": [5.5, 5.5, 5.5, 5.4]}, "highest_power_factor_over_relaxation_time_1e10_W_per_m_K2_s": {"300 K": 21, "600 K": 38, "900 K": 43}, "doping_at_that_power_factor_per_cm3": {"300 K": 1e+21, "600 K": 1e+21, "900 K": 1e+21}, "seebeck_coefficient_at_that_power_factor_microvolt_per_K": {"300 K": 154, "600 K": 226, "900 K": 262}, "gap_of_these_bands_eV": 4.4}, "structure": {"origin_choice": 2, "cell": {"a": 5.028, "c": 11.203}, "sites": [["Y", "4a", 0, 0.25, 0.125], ["V", "4b", 0, 0.25, 0.625], ["O", "16f", 0.1446, 0.0034, 0.2946]], "relaxed_in": "r²SCAN", "starting_structure": "a calculated one from the Materials Project"}, "ground_state": {"method": "r²SCAN", "program": "dft", "energy_above_hull_meV_per_atom": 24, "magnetic_order": "none"}, "notes_on_the_results": {"notes": ["The bands are r²SCAN's, corrected by a fit to HSE06's own levels at 42 k-points. Near the edges the fit misses a point that is left out of it by about 3 meV, on average.", "The bands have a gap of 4.40 eV, against a gap of 3.17 eV in r²SCAN with spin–orbit coupling.", "Within 0.3 eV of their top, the valence bands have maxima at Γ (one valley, shared by 2 bands).", "The highest power factor is sought among the dopings of 10¹⁷ to 10²¹ per cm³ that give the coefficient the carriers' own sign, and leave the Fermi level within 0.5 eV of the gap. At 300, 600 and 900 K it is still rising at one of those limits.", "The remaining notes are on the crystal's structure and ground state.", "The crystal lies 24 meV per atom above another structure of this formula, a measured one (COD 9009764) in space group I4_1/amd."], "on_the_method": {"known_error": "In our only tests with gaps over 1 eV in r²SCAN, on three oxides and TiCoSb, whose gaps reach 2.2 eV, it fell short of all 14 measured coefficients, typically by a third."}}, "run_times": {"this_property": ["r²SCAN+SOC single point with band energies, 4 runs (12 atoms, 75 k-points): from 7 s (bands at 8 k-points) to 24 s (bands at 115 k-points) on 16 vCPUs, summing to 49 s.", "Gaussian-process model of a hybrid's correction to the bands, 3 runs: 1 to 2 s each on 4 vCPUs (AMD EPYC), summing to 4 s.", "HSE06+SOC single point with band energies, 2 runs (12 atoms, 32 k-points, light settings): 59 s (bands at 15 k-points) and 63 s (bands at 19 k-points) on 16 vCPUs (AMD EPYC).", "BoltzTraP2, band interpolation and Boltzmann transport (12 atoms, 11 bands, 152 irreducible k-points): 5 s on 4 vCPUs (AMD EPYC).", "BoltzTraP2, band interpolation and search for valleys (12 atoms, 11 bands, 152 irreducible k-points): 3 s on 4 vCPUs (AMD EPYC).", "Together these used 46 vCPU-minutes."]}}